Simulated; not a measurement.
{"formula": "Y8As3PSe3", "space_group": "R-3m", "property": "relaxed structure and formation energy", "method": {"name": "r²SCAN+rVV10", "program": "dft"}, "notes": ["A learned potential took the relaxation's first steps, and DFT finished it. No distortion of lower symmetry was looked for, except any that an order of spins or orbitals brings, so the crystal may be unstable against one.", "The hull is built from a list of measured and predicted phases of these elements, in the same method. Most of those were relaxed by a learned potential and then loosely by DFT, which in a few left the potential's cell as it was.", "In our tests the cohesive energies of 22 transition metals missed by 0.4 eV per atom on average, and a compound carries its elements' errors in proportion.", "The states at the Fermi level are averaged over about 0.1 eV.", "A label such as Y1 counts that element's sites, in the structure's order.", "Our list of phases has no other structure of this formula, so none was compared."], "structure": {"cell": {"a": 8.1, "c": 19.891}, "sites": [["Y", "6c", 0, 0, 0.2458], ["Y", "18h", 0.1603, 0.8397, 0.0829], ["As", "9d", 0.5, 0, 0.5], ["P", "3a", 0, 0, 0], ["Se", "9e", 0.5, 0, 0]], "relaxed_in": "r²SCAN+rVV10", "before_relaxation": {"source": "a calculated one from the Alexandria database", "space_group": "R-3m", "cell": {"a": 8.153, "c": 20.011}, "sites": [["Y", "6c", 0, 0, 0.2457], ["Y", "18h", 0.1599, 0.8401, 0.0827], ["As", "9d", 0.5, 0, 0.5], ["P", "3a", 0, 0, 0], ["Se", "9e", 0.5, 0, 0]]}}, "values": {"formation_energy_eV_per_atom": -1.837, "energy_above_hull_meV_per_atom": 39, "cohesive_energy_eV_per_atom": 5.54, "band_gap_eV": 0.0, "states_at_fermi_level_per_eV_per_atom": 0.45, "unenhanced_sommerfeld_coefficient_mJ_per_K2_per_mol_of_atoms": 1.07, "density_g_per_cm3": 5.31, "volume_Å3_per_atom": 25.12, "magnetic_order": "none", "dimensions_of_bonding": 3, "is_polar": false, "nearest_neighbours_Å": {"Y–P": 2.79, "Y–As": 2.82, "Y–Se": 2.9}, "neighbours": {"Y1": "3 As at 2.82 Å and 3 Se at 2.91 Å [YAs₃Se₃ octahedron]", "Y2": "1 P at 2.79 Å, 2 As at 2.84 Å and 2 Se at 2.90 Å [YPAs₂Se₂ square pyramid]", "As": "6 Y (2 at 2.82 and 4 at 2.84 Å)", "P": "6 Y at 2.79 Å", "Se": "6 Y (4 at 2.90 and 2 at 2.91 Å)"}, "shortest_distances_of_other_pairs_Å": {"Y–Y": 3.9}, "lowest_mixture_of_other_formulas": [{"formula": "Y3As2Se", "space_group": "Immm", "share_of_atoms": 0.4, "formation_energy_eV_per_atom": -1.972, "structure_is_from": "OQMD"}, {"formula": "Y2AsSe", "space_group": "I4_1/amd", "share_of_atoms": 0.267, "formation_energy_eV_per_atom": -2.007, "structure_is_by_analogy": true}, {"formula": "Y2PSe", "space_group": "R-3m", "share_of_atoms": 0.267, "formation_energy_eV_per_atom": -2.07, "structure_is_by_analogy": true}, {"formula": "Y", "share_of_atoms": 0.067}], "energy_above_that_mixture_meV_per_atom": 39}, "notes_on_the_results": {"notes": ["Through its 3 As and 3 Se, Y1 shares edges with 12 Y, and corners with 6 Y (Y–As/Se–Y 180°). Through its 2 As, 1 P and 2 Se, Y2 shares edges with 8 Y, and corners with 9 Y (Y–As/Se/P–Y 93 to 180°).", "The formation energy is relative to hcp Y (ferromagnetic in r²SCAN+rVV10, unlike the real metal; the moments lower that metal by about 40 meV per Y atom), grey As, black P (measured enthalpies usually start from red P or else from white P, which lies higher) and trigonal Se.", "No lower state came from starting with parallel spins. The first, coarse run had moments, which died in the relaxation."], "on_the_method": {"known_error": "On compounds with a large volume per atom in our tests, it missed measured formation enthalpies by 0.06 eV per atom and volumes by 1.7% on average. Its competing phases and elements may have used any of our builds. Put on one zero, their energies agreed within 0.13 meV per atom in nine of ten, but about one magnetic run in fifty ended in another state."}}, "run_times": {"relaxation_and_ground_state": ["The learned potential PET-MAD, first guess at the structure, which DFT may not use (15 atoms): 9 s on 4 vCPUs (Intel Xeon).", "r²SCAN+rVV10 single point, 2 runs (15 atoms): 14 s (108 k-points, light settings) and 26 s (3×3×3 k-mesh, spin-polarised) on 4 vCPUs (AMD EPYC).", "r²SCAN+rVV10 single point, 3 runs (15 atoms): from 8 s to 11 s (both of those: 108 k-points, spin-polarised, light settings) on 16 vCPUs (AMD EPYC), summing to 29 s.", "r²SCAN+rVV10 relaxation, 2 runs (15 atoms, 5×5×5 k-mesh, spin-polarised, 5 steps): 22 to 23 s each on 16 vCPUs (AMD EPYC).", "r²SCAN+rVV10 single point with band energies (15 atoms, 5×5×5 k-mesh, bands at 65 k-points): 15 s on 16 vCPUs (AMD EPYC).", "Together these used 27 vCPU-minutes."]}}